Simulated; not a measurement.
{"formula": "YCo2CP", "space_group": "Cmcm", "property": "relaxed structure and formation energy", "method": {"name": "r²SCAN", "program": "dft", "known_error": "On magnetic metals in our tests, it missed measured formation enthalpies by 0.08 eV per atom and volumes by 2% on average. Its competing phases and elements may have used any of our builds. Put on one zero, their energies agreed within 0.13 meV per atom in nine of ten, but about one magnetic run in fifty ended in another state."}, "notes": ["A learned potential took the relaxation's first steps, and DFT finished it. No distortion of lower symmetry was looked for, except any that an order of spins or orbitals brings, so the crystal may be unstable against one.", "The hull is built from a list of measured and predicted phases of these elements, in the same method. Most of those were relaxed by a learned potential and then loosely by DFT, which in a few left the potential's cell as it was.", "In our tests the cohesive energies of 22 transition metals missed by 0.4 eV per atom on average, and a compound carries its elements' errors in proportion.", "The states at the Fermi level are averaged over about 0.1 eV.", "Our list of phases has no other structure of this formula, so none was compared.", "r²SCAN puts the magnetic metals Cr, Fe and Co too low in energy beside many of their compounds, so one that has been made can seem unstable, most of all where that element is among its competing phases. In our tests, the formation energies of CoSb, Co₂P, Zr₂Co, HfCo₂, FeGe, FeSi and Cr₃Si lay about 0.1 to 0.2 eV per atom above measured ones, but those of Pt's alloys with Cr or Fe (CrPt₃, FePt, FePt₃ and Fe₃Pt) lay about as far below."], "caution": "Some of these results are doubtful; see the notes after them.", "values": {"formation_energy_eV_per_atom": -0.639, "energy_above_hull_meV_per_atom": 110, "cohesive_energy_eV_per_atom": 5.55, "band_gap_eV": 0.0, "states_at_fermi_level_per_eV_per_atom": 0.54, "unenhanced_sommerfeld_coefficient_mJ_per_K2_per_mol_of_atoms": 1.28, "density_g_per_cm3": 6.61, "volume_Å3_per_atom": 12.54, "magnetic_order": "antiferromagnetic", "kind_of_order_is_decided_in_this_method": true, "net_moment_μB_per_formula_unit": 0.0, "dimensions_of_bonding": 3, "is_polar": false, "nearest_neighbours_Å": {"Co–C": 1.77, "Co–P": 2.28, "Y–C": 2.51}, "neighbours": {"Y": "4 C at 2.51 Å, 3 P (1 at 2.87 and 2 at 2.97 Å), 10 Co (4 at 2.99, 4 at 3.14 and 2 at 3.26 Å) and 2 Y at 3.43 Å [2 more P at 3.81 Å]", "Co": "1 C at 1.77 Å, 3 P (1 at 2.28 and 2 at 2.33 Å), 3 Co (1 at 2.57 and 2 at 2.63 Å) and 5 Y (2 at 2.99, 2 at 3.14 and 1 at 3.26 Å) [CoCP₃ tetrahedron, angles 103 to 113°]", "C": "2 Co at 1.77 Å (180° apart) and 4 Y at 2.51 Å", "P": "6 Co (2 at 2.28 and 4 at 2.33 Å) and 3 Y (1 at 2.87 and 2 at 2.97 Å)"}, "lowest_mixture_of_other_formulas": [{"formula": "YP", "space_group": "Fm-3m", "share_of_atoms": 0.4, "formation_energy_eV_per_atom": -1.872, "structure_is_from": "the Materials Project"}, {"formula": "Co", "share_of_atoms": 0.4}, {"formula": "C", "share_of_atoms": 0.2}], "energy_above_that_mixture_meV_per_atom": 110}, "structure": {"cell": {"a": 3.659, "b": 10.411, "c": 6.585}, "sites": [["Y", "4c", 0, 0.4542, 0.25], ["Co", "8f", 0, 0.1664, 0.0552], ["C", "4a", 0, 0, 0], ["P", "4c", 0, 0.7301, 0.25]], "relaxed_in": "r²SCAN", "before_relaxation": {"source": "a calculated one, made by putting other elements into a structure from the Materials Project or the Crystallography Open Database and relaxing it with the learned potential PET-OMat", "space_group": "Cmcm", "cell": {"a": 3.663, "b": 10.462, "c": 6.621}, "sites": [["Y", "4c", 0, 0.4549, 0.25], ["Co", "8f", 0, 0.1663, 0.0542], ["C", "4a", 0, 0, 0], ["P", "4c", 0, 0.7308, 0.25]]}}, "notes_on_the_results": {"notes": ["Through its 4 C and 3 P, Y shares faces with 2 Y, edges with 2 Y and 10 Co, and corners with 8 Y and 6 Co. Through its 1 C and 3 P, Co shares edges with 5 Y and 3 Co, and corners with 3 Y and 10 Co (Co–C/P–Co 103 to 180°).", "The formation energy is relative to hcp Y (ferromagnetic in r²SCAN, unlike the real metal; the moments lower that metal by about 40 meV per Y atom), ferromagnetic fcc Co (lower in r²SCAN than its usual form), graphite and black P (measured enthalpies usually start from red P or else from white P, which lies higher).", "DFT often gives a metal weak moments that the real one lacks, so this one's may not be real."]}, "run_times": {"relaxation_and_ground_state": ["The learned potential PET-OMat, first guess at the structure, which DFT may not use (10 atoms): 5 s on 4 vCPUs (AMD EPYC).", "r²SCAN single point, 9 runs (10 atoms): from 11 s (384 k-points, light settings) to 52 s (384 k-points, spin-polarised, light settings) on 4 vCPUs, summing to 3.6 min.", "r²SCAN single point, 11 runs (spin-polarised): from 12 s (10 atoms, 384 k-points, light settings) to 48 s (20 atoms, 200 k-points, light settings) on 16 vCPUs (AMD EPYC), summing to 4.2 min.", "r²SCAN relaxation, 5 runs (spin-polarised): from 17 s (10 atoms, 300 k-points, 6 steps) to 23 s (20 atoms, 150 k-points, 5 steps) on 16 vCPUs (AMD EPYC), summing to 95 s.", "r²SCAN single point with band energies (20 atoms, 400 k-points, bands at 179 k-points, spin-polarised): 43 s on 16 vCPUs (AMD EPYC).", "Together these used 2.0 vCPU-hours."]}}